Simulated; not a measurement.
{"material": "amorphous SiO₂/largely crystalline HfO₂ with an oxide layer of 50% Ba and 50% Po", "family": "dipole layers between amorphous silica and largely crystalline hafnia", "design": {"dopant": "Ba", "codopant": "Po", "share": 50}, "added_cations_1e14_per_cm2": {"Ba": 3.63, "Po": 3.63}, "method": "Learned potentials made this structure. NEP89 quenched the two films, and PET-MAD relaxed them, and then, with every mass set to 25 u, melted the middle of the stack at 5000 K, held it at 3200 K for 4.5 ps, cooled it to 1400 K in 9 ps and then to 100 K, and relaxed it. r²SCAN at 500 eV (PAW, Γ point, dipole correction) then relaxed it for up to 12 steps, towards 0.12 eV/Å. Atoms tagged 0 stayed where the potentials put them, and those tagged 2 moved as one body. The undoped stacks' and crystalline oxides' values were calculated beforehand in the DFT code, with the same PAW files. A threshold shift is the vacuum step of a blank, which is the same stack with a layer of HfO₂, less this stack's.", "check_against_measurements": "This method missed its check: for six elements, differences between mean shifts were 0.32 V off, where 0.25 was allowed and predicting no change gives 0.44. That supports a large change's direction, and not its size. The other quantities are unchecked. No measured shift was compared for Ba. No measured shift was compared for Po.", "limits": "There is no silicon channel, gate metal or fixed charge, and the layer was put at the interface by hand. The potentials have no explicit long-range electrostatics. PET-MAD's energies favour large dipoles more than r²SCAN's do, so it probably exaggerates differences between layers. The slab's free faces can set its gap. The melt's height is fixed by an assumed volume for each oxide, which the added thickness mostly repeats.", "note": "This is one small glass. Its step scatters from glass to glass by 0.6 to 1.2 V, depending on the layer, so only the mean of many is a prediction. A state's shares are as the DFT code divides it among the atoms, and another division would give other shares.", "zero_of_the_shifts": "The blank only adds HfO₂ to HfO₂, which should shift nothing, yet its vacuum step lies 0.26 ± 0.05 V from that of the stack with no layer, for an unknown cause. So the zero of these shifts is unsure by about that much, and those from the blank were mostly more negative than the measured ones.", "threshold_shift_of_all_cells_V": {"mean": -1.152, "standard_error": 0.073, "cells": 127, "mean_from_the_stack_with_no_layer": -0.888}, "r2SCAN": {"vacuum_step_hafnia_less_silica_eV": -0.663, "slab_gap_eV": 3.407, "highest_filled_state_shares": {"Si": 0.0, "O": 0.83, "Hf": 0.04, "Ba": 0.0, "Po": 0.12}, "lowest_empty_state_shares": {"Si": 0.01, "O": 0.46, "Hf": 0.02, "Ba": 0.03, "Po": 0.48}, "threshold_shift_V": -1.178, "largest_force_left_eV_per_angstrom": 0.105, "dopants": {"Ba": {"effective_coordination_number": 5.93, "oxygen_bond_angstrom": 2.669, "share_of_its_oxygens_on_Si": 0.36, "share_of_its_oxygens_on_Hf": 0.64}, "Po": {"effective_coordination_number": 3.99, "oxygen_bond_angstrom": 2.089, "share_of_its_oxygens_on_Si": 0.29, "share_of_its_oxygens_on_Hf": 0.65}}, "Si_O_Si_bridges": 43, "oxygens_on_one_Si": 10, "O_O_bonds": 0}, "structure_from_the_learned_potentials": {"cell_angstrom": [10.5, 10.5, 30.0], "elements": "Si O O O O Si Si O O O Si O Si O O Si Si O Si Si O O O O O O O Si O O Si O O O O O O O Si O Si Si O O Si O Si O O O O Si O O O O Si O O O Si O O Si O O Si O O Si Si Si O O O O Hf O O Hf Hf O O O O O Hf O O O O O Hf O O O Hf O O O O O O Hf O O Hf Hf Hf O O O O O Hf O O Hf Hf Hf O O Hf O O Hf O O O O Hf Hf O O Hf O Hf O Hf Hf O Hf Hf O Ba O O Ba O O O Po Po O O Po Po O Ba O O O Ba O", "tags": "11111010010010001101010101001101001111001001101010010010000111100101101111211121121112111212112221221111212212122111111222222121212211222212222211111111111111111111", "positions_angstrom": [[2.465, 2.527, 13.524], [7.067, 6.471, 12.148], [9.64, 5.735, 10.724], [9.076, 8.079, 12.992], [9.305, 2.375, 13.64], [1.683, 9.349, 6.004], [9.183, 6.832, 9.656], [3.358, 4.165, 8.6], [4.925, 0.256, 5.762], [8.468, 8.027, 10.436], [9.61, 0.079, 6.188], [5.833, 0.377, 8.228], [3.957, 1.309, 11.36], [0.012, 7.313, 8.88], [5.95, 8.423, 5.432], [5.747, 9.278, 8.498], [8.207, 2.2, 10.148], [4.074, 5.072, 15.94], [7.364, 8.308, 6.276], [6.954, 0.243, 11.76], [2.105, 6.207, 7.847], [5.515, 8.232, 19.026], [8.967, 1.576, 6.01], [3.786, 2.433, 12.517], [4.511, 8.769, 7.553], [5.277, 8.73, 9.938], [7.072, 8.589, 7.86], [4.584, 9.181, 5.959], [7.919, 0.608, 10.551], [3.003, 0.05, 11.725], [1.116, 0.447, 8.309], [5.447, 0.741, 11.456], [8.209, 4.13, 6.7], [3.106, 8.949, 5.281], [9.666, 2.48, 10.886], [0.132, 4.343, 12.529], [7.083, 3.113, 10.795], [6.853, 9.142, 12.03], [8.014, 2.541, 6.932], [8.266, 6.064, 8.601], [7.832, 7.81, 11.936], [0.682, 6.831, 7.476], [0.907, 7.991, 6.397], [0.658, 9.337, 11.992], [4.056, 7.829, 10.549], [1.533, 2.036, 8.294], [0.211, 8.141, 12.98], [8.243, 2.182, 8.504], [1.682, 5.184, 10.411], [2.145, 10.183, 7.316], [6.48, 2.259, 6.525], [1.823, 9.708, 10.985], [10.131, 0.107, 7.746], [10.202, 5.732, 6.82], [7.378, 0.707, 13.256], [7.892, 6.78, 6.107], [8.597, 5.654, 7.051], [3.987, 2.076, 7.334], [8.492, 9.428, 5.869], [0.911, 6.801, 12.396], [2.582, 4.772, 15.464], [3.948, 6.358, 9.813], [1.211, 2.095, 12.57], [5.31, 1.259, 6.966], [0.48, 10.253, 5.31], [3.616, 1.955, 9.935], [3.064, 2.584, 8.532], [1.144, 0.055, 9.838], [2.591, 8.46, 10.295], [2.675, 5.5, 9.167], [0.509, 5.509, 11.52], [10.236, 2.774, 12.388], [5.404, 0.303, 19.067], [6.164, 2.78, 18.396], [1.974, 9.265, 22.905], [5.572, 1.475, 15.112], [7.171, 9.445, 19.317], [5.895, 5.57, 18.932], [8.972, 9.265, 22.904], [5.98, 1.237, 17.087], [2.009, 6.533, 20.628], [3.724, 8.938, 24.718], [7.237, 5.387, 21.082], [0.271, 8.946, 16.941], [0.17, 5.359, 21.115], [1.969, 1.292, 22.704], [0.174, 4.122, 19.45], [0.271, 2.716, 20.924], [3.479, 7.907, 20.45], [5.473, 4.013, 22.904], [3.748, 0.096, 21.069], [8.974, 4.017, 22.907], [3.783, 9.436, 19.217], [8.885, 0.262, 19.004], [3.722, 1.246, 24.658], [0.222, 6.498, 24.669], [3.724, 10.378, 23.187], [6.333, 8.32, 14.618], [7.223, 6.497, 24.663], [1.974, 4.016, 22.902], [3.065, 8.434, 17.587], [6.873, 9.937, 17.243], [3.749, 2.59, 20.522], [5.433, 1.581, 20.647], [0.226, 3.687, 24.717], [3.495, 8.306, 14.892], [5.472, 7.792, 24.294], [0.222, 10.38, 23.188], [7.351, 4.131, 19.407], [7.222, 3.687, 24.719], [1.639, 5.498, 18.995], [0.222, 8.94, 24.717], [8.97, 1.293, 22.707], [3.779, 5.464, 21.041], [5.484, 6.743, 20.535], [7.224, 0.151, 21.01], [3.885, 1.556, 17.263], [9.014, 1.563, 20.602], [8.933, 6.799, 20.562], [8.972, 7.793, 24.295], [8.974, 6.544, 22.71], [3.724, 6.496, 24.666], [5.472, 2.541, 24.293], [5.47, 1.292, 22.708], [0.222, 1.246, 24.66], [1.995, 1.509, 20.552], [7.221, 8.938, 24.718], [1.529, 2.639, 18.782], [5.47, 6.54, 22.71], [0.323, 7.789, 20.491], [8.973, 2.541, 24.293], [1.972, 7.794, 24.298], [0.197, 0.206, 21.018], [7.211, 7.908, 20.811], [0.223, 5.132, 23.195], [5.474, 9.263, 22.902], [3.724, 5.13, 23.193], [7.224, 1.245, 24.665], [1.833, 8.007, 16.009], [7.223, 5.128, 23.192], [1.972, 6.544, 22.713], [1.973, 2.541, 24.29], [7.224, 10.379, 23.191], [3.723, 3.687, 24.718], [5.41, 7.128, 16.688], [2.531, 1.493, 14.746], [4.337, 7.612, 12.13], [3.787, 4.14, 18.441], [9.019, 2.945, 19.054], [2.152, 0.163, 18.996], [8.98, 5.424, 19.084], [1.956, 1.627, 16.823], [4.833, 9.094, 13.613], [7.888, 1.858, 16.065], [1.657, 6.091, 15.664], [7.224, 2.486, 14.294], [0.035, 9.373, 19.021], [8.788, 8.18, 18.91], [5.483, 4.77, 11.562], [1.871, 3.649, 16.456], [2.517, 4.095, 13.965], [7.172, 2.705, 20.852], [8.678, 9.692, 15.374], [0.622, 8.557, 14.452]]}, "structure_after_r2SCAN": {"cell_angstrom": [10.5, 10.5, 30.0], "elements": "Si O O O O Si Si O O O Si O Si O O Si Si O Si Si O O O O O O O Si O O Si O O O O O O O Si O Si Si O O Si O Si O O O O Si O O O O Si O O O Si O O Si O O Si O O Si Si Si O O O O Hf O O Hf Hf O O O O O Hf O O O O O Hf O O O Hf O O O O O O Hf O O Hf Hf Hf O O O O O Hf O O Hf Hf Hf O O Hf O O Hf O O O O Hf Hf O O Hf O Hf O Hf Hf O Hf Hf O Ba O O Ba O O O Po Po O O Po Po O Ba O O O Ba O", "tags": "11111010010010001101010101001101001111001001101010010010000111100101101111211121121112111212112221221111212212122111111222222121212211222212222211111111111111111111", "positions_angstrom": [[2.315, 2.292, 13.607], [7.129, 6.354, 12.166], [9.655, 5.64, 10.679], [9.104, 7.988, 13.023], [9.07, 2.653, 13.706], [1.683, 9.349, 6.004], [9.202, 6.79, 9.665], [3.358, 4.165, 8.6], [4.925, 0.256, 5.762], [8.508, 7.965, 10.481], [9.61, 0.079, 6.188], [5.833, 0.377, 8.228], [3.935, 1.259, 11.381], [0.012, 7.313, 8.88], [5.95, 8.423, 5.432], [5.747, 9.278, 8.498], [8.098, 2.13, 10.142], [4.041, 4.683, 16.064], [7.364, 8.308, 6.276], [6.94, 0.108, 11.741], [2.105, 6.207, 7.847], [5.562, 7.688, 19.198], [8.967, 1.576, 6.01], [3.601, 2.346, 12.539], [4.511, 8.769, 7.553], [5.257, 8.738, 9.938], [7.072, 8.589, 7.86], [4.584, 9.181, 5.959], [7.77, 0.52, 10.448], [2.997, -0.019, 11.689], [1.116, 0.447, 8.309], [5.431, 0.716, 11.664], [8.209, 4.13, 6.7], [3.106, 8.949, 5.281], [9.514, 2.356, 10.977], [0.22, 4.214, 12.45], [6.953, 3.043, 10.745], [6.834, 9.019, 12.031], [8.014, 2.541, 6.932], [8.266, 6.064, 8.601], [7.85, 7.721, 11.97], [0.682, 6.831, 7.476], [0.907, 7.991, 6.397], [0.687, 9.247, 12.024], [4.064, 7.802, 10.588], [1.533, 2.036, 8.294], [0.246, 8.033, 12.996], [8.243, 2.182, 8.504], [1.692, 5.127, 10.384], [2.145, 10.183, 7.316], [6.48, 2.259, 6.525], [1.812, 9.639, 10.973], [10.131, 0.107, 7.746], [10.202, 5.732, 6.82], [7.636, 0.523, 13.159], [7.892, 6.78, 6.107], [8.597, 5.654, 7.051], [3.987, 2.076, 7.334], [8.492, 9.428, 5.869], [0.916, 6.703, 12.365], [2.518, 4.431, 15.65], [3.958, 6.333, 9.824], [0.973, 1.87, 12.771], [5.31, 1.259, 6.966], [0.48, 10.253, 5.31], [3.648, 1.921, 9.936], [3.064, 2.584, 8.532], [1.133, 0.005, 9.83], [2.581, 8.394, 10.284], [2.675, 5.5, 9.167], [0.518, 5.419, 11.482], [10.099, 2.717, 12.458], [5.428, -0.192, 19.164], [6.323, 2.35, 18.2], [2.017, 8.649, 23.072], [5.671, 0.567, 15.127], [7.247, 8.848, 19.485], [5.949, 5.035, 19.064], [9.016, 8.649, 23.07], [6.009, 0.654, 17.186], [2.045, 5.933, 20.806], [3.767, 8.323, 24.884], [7.289, 4.774, 21.216], [0.37, 8.64, 17.07], [0.213, 4.735, 21.274], [2.013, 0.676, 22.87], [0.227, 3.538, 19.601], [0.324, 2.105, 21.068], [3.479, 7.313, 20.541], [5.516, 3.397, 23.07], [3.808, -0.517, 21.226], [9.017, 3.401, 23.074], [3.83, 8.868, 19.363], [8.965, -0.32, 19.185], [3.766, 0.63, 24.825], [0.265, 5.882, 24.835], [3.768, 9.762, 23.354], [6.327, 8.039, 14.661], [7.267, 5.881, 24.83], [2.018, 3.401, 23.069], [3.139, 7.963, 17.682], [6.94, 9.369, 17.413], [3.78, 1.991, 20.648], [5.432, 0.947, 20.859], [0.269, 3.071, 24.884], [3.545, 8.177, 15.034], [5.516, 7.176, 24.46], [0.265, 9.764, 23.355], [7.403, 3.562, 19.473], [7.265, 3.071, 24.886], [1.697, 4.904, 19.161], [0.266, 8.324, 24.884], [9.014, 0.677, 22.874], [3.836, 4.878, 21.195], [5.536, 6.148, 20.692], [7.251, -0.452, 21.174], [3.933, 1.095, 17.3], [9.038, 0.979, 20.759], [8.984, 6.202, 20.724], [9.016, 7.177, 24.461], [9.018, 5.928, 22.876], [3.768, 5.881, 24.832], [5.516, 1.925, 24.46], [5.514, 0.676, 22.874], [0.266, 0.631, 24.827], [2.026, 0.922, 20.705], [7.264, 8.322, 24.885], [1.585, 2.055, 18.892], [5.514, 5.924, 22.877], [0.368, 7.188, 20.677], [9.016, 1.926, 24.46], [2.015, 7.178, 24.464], [0.233, -0.416, 21.159], [7.257, 7.313, 20.983], [0.267, 4.516, 23.361], [5.517, 8.647, 23.068], [3.767, 4.514, 23.359], [7.267, 0.63, 24.831], [1.871, 7.711, 16.089], [7.267, 4.513, 23.358], [2.015, 5.928, 22.879], [2.017, 1.926, 24.456], [7.268, 9.764, 23.357], [3.766, 3.072, 24.884], [5.434, 6.732, 16.753], [2.518, 1.214, 14.783], [4.344, 7.588, 12.156], [3.868, 3.598, 18.575], [9.081, 2.353, 19.22], [2.158, -0.436, 19.174], [9.055, 4.84, 19.22], [2.011, 1.232, 16.887], [4.879, 9.012, 13.804], [7.935, 1.304, 16.086], [1.638, 5.782, 15.854], [7.164, 2.018, 14.422], [0.121, 8.811, 19.222], [8.843, 7.599, 19.082], [5.443, 4.744, 11.631], [1.846, 3.26, 16.631], [2.347, 3.826, 14.139], [7.13, 2.094, 20.86], [8.718, 9.225, 15.537], [0.69, 8.314, 14.491]]}, "run_times": ["melt and quench of 2 cells with the learned potential PET-MAD, 64 runs (164 atoms): 2,503 to 6,316 s each on 4 vCPUs (AMD EPYC, Intel Xeon).", "r²SCAN relaxation, 127 runs (164 atoms): 469 to 2,619 s each on 16 vCPUs (AMD EPYC, Intel Xeon).", "HSE06 single point, 4 runs (164 atoms): 750 to 1,124 s each on 16 vCPUs (AMD EPYC, Intel Xeon)."]}